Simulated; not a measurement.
{"formula": "Ni3Sn4", "space_group": "C2/m", "property": "dilute substitutional solute", "of": {"solute": "Te"}, "method": {"name": "r²SCAN supercell, relaxed in a fixed cell and corrected for its strain", "program": "dft", "known_error": "In pure non-magnetic metals, plain r²SCAN missed 22 measured heats of solution by 0.13 eV on average and up to 0.5, 32 changes of volume by 0.6 Å³ and up to 3.8, with transition metals' the worst, and 18 bindings with a vacancy by 0.07 eV and up to 0.2, and all three heats at saturation were 0.3 to 0.7 eV too high; no compound was checked."}, "notes": ["One atom of Te took the place of one of Sn or Ni in a supercell of 56 atoms that repeats every 9.6 Å, and the atoms were relaxed in the fixed cell. Each of four unlike sites was calculated.", "No site between the atoms was calculated. Each relaxation kept its starting symmetry, so a lower form with less would have been missed. Zero-point motion and the entropy of vibrations are left out.", "An element's sites are numbered in the order in which the structure lists them.", "The values leave out spin–orbit coupling.", "The remaining notes are on the crystal's structure and ground state.", "r²SCAN puts grey tin, the reference for Sn, about 0.1 eV per atom too far below white tin, the metal (against the real difference in Mehl et al., arXiv:2010.07168). So a metal's formation energy can be about 0.1 eV too high for each Sn atom, as our fit to measured intermetallics also finds, with a wide scatter. That changes its energy above the hull only where elemental Sn is a competing phase."], "structure": {"cell": {"a": 12.181, "b": 4.06, "c": 5.2, "beta": 105.09}, "sites": [["Ni", "2a", 0, 0, 0], ["Ni", "4i", 0.2154, 0, 0.3362], ["Sn", "4i", 0.1722, 0, 0.8126], ["Sn", "4i", 0.4274, 0, 0.6864]], "relaxed_in": "r²SCAN", "starting_structure": "a measured one from the Crystallography Open Database"}, "values": {"replaces": "Sn", "site": ["Sn", "4i", 0.4274, 0, 0.6864], "heat_of_solution_from_its_element_eV": 0.2, "chemical_potential_of_the_replaced_atom_for_that_heat_from_its_element_eV": 0.0, "heat_of_solution_at_saturation_eV": 0.72, "change_of_volume_Å3_per_solute_atom": 2.7}, "ground_state": {"method": "r²SCAN", "program": "dft", "energy_above_hull_meV_per_atom": 7, "magnetic_order": "none"}, "notes_on_the_results": {"notes": ["Its heat of solution on Sn2 is 0.20 eV, counted from trigonal Te (space group P3_121). That is for the growth of the host that favours the solute most, with a chemical potential, counted from the element at 0 K, of 0.00 eV for Sn, in equilibrium with solid NiSn. It would be 0.22 eV on Sn1, 2.01 eV on Ni1 and 2.67 eV on Ni2, in the growth that favours each. At saturation the heat on Sn2 is 0.72 eV, with chemical potentials, counted from the elements at 0 K, of −0.52 eV for Te and 0.00 eV for Sn, in equilibrium with solid NiSn and solid SnTe from the Materials Project. The higher that is, the less dissolves.", "Relaxing moves the nearest atoms: 5 Ni by 0.03 Å inwards on average; 1 Sn by 0.09 Å outwards. By the cell's stress and the host's bulk modulus, each atom of Te would swell the crystal by 2.7 Å³, or 15% of a mean atom's volume. No moment was put on the solute."]}, "run_times": {"this_property": ["Choice of a supercell: 3 s on 16 vCPUs (AMD EPYC).", "r²SCAN single point, 11 runs: from 24 s (7 atoms, 1,440 k-points) to 7.1 min (56 atoms, 180 k-points) on 16 vCPUs (AMD EPYC), summing to 28 min.", "r²SCAN relaxation in a fixed cell, 8 runs (56 atoms, 18 k-points): from 48 s (4 steps) to 87 s (6 steps) on 16 vCPUs (AMD EPYC), summing to 8.4 min.", "Together these used 9.6 vCPU-hours.", "Its runs, timed or not, include those on the perfect crystal, but not any shared ones behind its elements' energies and its competing phases."]}}